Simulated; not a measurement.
{"material": "amorphous SiO₂/largely crystalline HfO₂ with an oxide layer of 75% Dy and 25% Ti", "family": "dipole layers between amorphous silica and largely crystalline hafnia", "design": {"dopant": "Dy", "codopant": "Ti", "share": 25}, "added_cations_1e14_per_cm2": {"Dy": 5.44, "Ti": 1.81}, "method": "Learned potentials made this structure. NEP89 quenched the two films, and PET-MAD relaxed them, and then, with every mass set to 25 u, melted the middle of the stack at 5000 K, held it at 3200 K for 4.5 ps, cooled it to 1400 K in 9 ps and then to 100 K, and relaxed it. r²SCAN in our DFT code at 500 eV (PAW, Γ point, dipole correction) then relaxed it for up to 12 steps, towards 0.12 eV/Å. Atoms tagged 0 stayed where the potentials put them, and those tagged 2 moved as one body. The undoped stacks' and crystalline oxides' values were calculated beforehand in our DFT code, with the same PAW files. A threshold shift is the vacuum step of a blank, which is the same stack with a layer of HfO₂, less this stack's. The learned potential is poor for open 4f shells, so it melted Y in place of Dy, and only the DFT relaxation tells the two apart. There Dy is trivalent, with its 4f electrons held in the core, so their levels are left out of the gap.", "check_against_measurements": "This method missed its check: for six elements, differences between mean shifts were 0.32 V off, where 0.25 was allowed and predicting no change gives 0.44. That supports a large change's direction, and not its size. The other quantities are unchecked. Measured with Dy alone, in other stacks: about −0.25 V from a 1 nm cap, of which an unknown share reached the interface (Van Elshocht et al., Journal of Vacuum Science and Technology B 27, 209, 2009). Measured with Ti alone, in other stacks: about +0.25 V for 1 nm of its oxide (Maeng et al., Applied Physics Letters 96, 082905, 2010).", "limits": "There is no silicon channel, gate metal or fixed charge, and the layer was put at the interface by hand. The potentials have no explicit long-range electrostatics. PET-MAD's energies favour large dipoles more than r²SCAN's do, so it probably exaggerates differences between layers. The slab's free faces can set its gap. The melt's height is fixed by an assumed volume for each oxide, which the added thickness mostly repeats.", "note": "This is one small glass. Its step scatters from glass to glass by 0.6 to 1.2 V, depending on the layer, so only the mean of many is a prediction. A state's shares are as our DFT code divides it among the atoms, and another division would give other shares.", "caution": "Some of these results are doubtful; see the notes after them.", "zero_of_the_shifts": "The blank only adds HfO₂ to HfO₂, which should shift nothing, yet its vacuum step lies 0.26 ± 0.05 V from that of the stack with no layer, for an unknown cause. So the zero of these shifts is unsure by about that much, and those from the blank were mostly more negative than the measured ones. This layer's mean shift is negative from the blank and positive from the stack with no layer, so the calculation doesn't show which way it moves a threshold.", "threshold_shift_of_all_cells_V": {"mean": -0.188, "standard_error": 0.069, "cells": 127, "mean_from_the_stack_with_no_layer": 0.077}, "r2SCAN": {"vacuum_step_hafnia_less_silica_eV": -1.688, "slab_gap_eV": 2.968, "highest_filled_state_shares": {"O": 0.95, "Si": 0.02, "Hf": 0.0, "Ti": 0.01, "Dy": 0.02}, "lowest_empty_state_shares": {"O": 0.23, "Si": 0.0, "Hf": 0.07, "Ti": 0.69, "Dy": 0.01}, "threshold_shift_V": 0.011, "largest_force_left_eV_per_angstrom": 0.866, "dopants": {"Dy": {"effective_coordination_number": 5.27, "oxygen_bond_angstrom": 2.27, "share_of_its_oxygens_on_Si": 0.46, "share_of_its_oxygens_on_Hf": 0.68}, "Ti": {"effective_coordination_number": 3.93, "oxygen_bond_angstrom": 1.839, "share_of_its_oxygens_on_Si": 0.5, "share_of_its_oxygens_on_Hf": 0.38}}, "Si_O_Si_bridges": 38, "oxygens_on_one_Si": 19, "O_O_bonds": 0}, "structure_from_the_learned_potentials": {"cell_angstrom": [10.5, 10.5, 29.0], "elements": "O O O O Si O O Si Si Si O O Si O O O O Si Si O O O O O Si Si O Si O O O O O Si Si Si O Si Si Si Si O O O O O O Si O O O O O O O O O O Si Si Si O O Si O O Si O O O Si O O O Hf O O Hf O O O Hf O O Hf O Hf Hf O O O O Hf Hf Hf O O O Hf Hf O O O O O O O Hf Hf Hf Hf O O Hf Hf O O O O Hf O O Hf Hf O Hf O Hf O O O Hf O O O O O O Hf O O O O O O O O Ti O Dy Dy Dy O O O O Dy O O O Dy O O Dy Ti", "tags": "010010111110011101101110100110101000000001110010011010100001000001101110212112121222212221121112211222222211111112221111121121121212121222221211111111111111111111111", "positions_angstrom": [[6.782, 2.084, 7.35], [8.14, 3.373, 13.998], [2.41, 1.189, 8.148], [6.141, 0.869, 5.111], [1.146, 5.769, 12.347], [6.708, 7.78, 6.379], [5.028, 8.872, 9.991], [9.63, 2.203, 11.083], [10.409, 4.894, 9.692], [6.002, 6.936, 13.334], [1.082, 5.512, 10.671], [4.824, 8.987, 5.232], [7.979, 6.825, 6.797], [5.276, 2.639, 11.842], [4.788, 6.142, 9.652], [9.698, 8.188, 10.392], [10.348, 5.186, 8.032], [2.347, 0.47, 9.595], [8.647, 7.217, 9.718], [9.706, 1.882, 7.753], [1.514, 9.934, 13.629], [9.576, 9.137, 13.212], [9.004, 5.638, 10.104], [5.014, 4.557, 7.547], [4.604, 9.882, 11.212], [10.426, 5.354, 6.417], [1.465, 5.712, 5.965], [1.1, 2.51, 16.17], [2.161, 9.361, 9.198], [2.702, 5.34, 8.243], [10.414, 3.314, 10.161], [10.083, 3.88, 5.86], [2.182, 4.977, 13.295], [9.359, 0.531, 8.587], [7.016, 2.098, 5.737], [4.957, 0.007, 5.839], [5.346, 5.989, 5.289], [6.513, 0.741, 8.207], [1.21, 9.049, 7.871], [5.143, 7.518, 5.899], [9.977, 2.309, 6.206], [7.122, 7.327, 10.234], [8.623, 8.526, 18.108], [1.54, 4.088, 16.361], [9.336, 6.486, 5.922], [7.905, 10.429, 8.226], [3.861, 0.782, 10.339], [2.366, 6.455, 7.116], [0.948, 1.643, 5.871], [5.766, 10.423, 12.132], [6.08, 1.439, 9.61], [7.331, 5.355, 6.986], [2.265, 1.774, 15.371], [8.602, 1.874, 5.397], [4.092, 3.462, 9.654], [1.222, 7.476, 7.661], [6.362, 3.542, 5.337], [3.753, 7.246, 6.762], [2.174, 0.802, 6.551], [5.545, 7.371, 10.39], [5.979, 4.816, 6.267], [10.334, 9.829, 8.146], [5.356, 10.391, 7.436], [4.13, 4.898, 8.864], [1.809, 9.721, 6.523], [10.07, 5.339, 12.813], [4.877, 2.236, 10.377], [3.577, 0.885, 5.731], [9.2, 0.949, 10.136], [1.249, 0.736, 10.67], [8.421, 8.716, 14.259], [8.545, 7.534, 8.117], [7.572, 5.632, 22.063], [8.319, 0.738, 17.527], [2.32, 6.751, 22.36], [2.137, 6.758, 20.099], [4.681, 3.911, 16.294], [9.322, 1.499, 22.361], [7.025, 8.17, 13.707], [7.57, 8.158, 21.871], [4.692, 6.922, 14.309], [4.07, 4.167, 23.46], [4.062, 2.911, 21.877], [5.82, 8.124, 23.823], [2.32, 1.502, 22.361], [10.003, 1.48, 12.533], [5.822, 6.75, 22.355], [4.069, 9.416, 23.458], [2.323, 5.317, 23.889], [0.785, 9.849, 19.124], [8.82, 7.88, 15.624], [0.567, 8.157, 21.874], [7.439, 7.924, 19.694], [3.919, 2.96, 19.7], [4.083, 6.773, 19.022], [5.824, 5.316, 23.883], [0.568, 2.908, 21.878], [3.598, 8.824, 18.728], [3.053, 8.552, 13.868], [5.821, 1.5, 22.36], [9.321, 2.872, 23.831], [2.318, 8.124, 23.829], [5.82, 0.064, 23.886], [2.322, 0.066, 23.887], [4.07, 0.385, 22.067], [7.57, 2.908, 21.875], [9.871, 4.729, 17.808], [10.458, 0.404, 14.184], [8.874, 6.339, 17.215], [0.54, 7.978, 19.75], [4.424, 10.376, 19.645], [0.237, 9.893, 16.221], [3.576, 9.686, 15.471], [0.57, 9.413, 23.458], [7.571, 9.412, 23.456], [9.321, 0.062, 23.888], [7.646, 4.989, 16.279], [6.96, 2.95, 18.145], [5.7, 7.122, 20.253], [7.448, 1.376, 19.238], [9.298, 7.21, 20.296], [7.571, 0.383, 22.069], [1.28, 5.052, 18.144], [6.006, 4.841, 17.475], [9.32, 8.121, 23.826], [0.721, 1.301, 19.48], [0.39, 7.096, 17.942], [7.572, 4.166, 23.456], [5.612, 1.641, 20.274], [9.32, 5.315, 23.885], [5.25, 6.674, 17.46], [0.571, 4.164, 23.462], [2.617, 1.2, 20.265], [5.82, 2.875, 23.828], [4.189, 1.298, 18.241], [0.571, 0.381, 22.068], [0.573, 5.63, 22.069], [2.319, 2.875, 23.833], [9.323, 6.749, 22.356], [4.062, 8.16, 21.873], [7.519, 6.197, 18.606], [4.07, 5.634, 22.068], [6.42, 9.875, 19.417], [6.258, 1.697, 15.062], [5.218, 7.268, 11.956], [3.311, 9.313, 11.947], [4.725, 4.678, 19.204], [9.036, 9.689, 16.74], [10.19, 2.143, 15.42], [3.173, 5.395, 15.203], [0.729, 9.132, 11.523], [2.121, 8.668, 16.84], [9.287, 1.46, 20.125], [2.766, 6.223, 17.491], [2.088, 3.657, 19.368], [0.868, 1.917, 17.687], [4.322, 1.472, 15.971], [1.557, 7.354, 12.481], [8.27, 3.063, 11.51], [6.957, 5.651, 13.077], [6.815, 1.669, 12.937], [2.118, 7.383, 15.171], [8.379, 10.261, 14.975], [8.025, 2.693, 16.063], [8.418, 4.558, 12.735]]}, "structure_after_r2SCAN": {"cell_angstrom": [10.5, 10.5, 29.0], "elements": "O O O O Si O O Si Si Si O O Si O O O O Si Si O O O O O Si Si O Si O O O O O Si Si Si O Si Si Si Si O O O O O O Si O O O O O O O O O O Si Si Si O O Si O O Si O O O Si O O O Hf O O Hf O O O Hf O O Hf O Hf Hf O O O O Hf Hf Hf O O O Hf Hf O O O O O O O Hf Hf Hf Hf O O Hf Hf O O O O Hf O O Hf Hf O Hf O Hf O O O Hf O O O O O O Hf O O O O O O O O Ti O Dy Dy Dy O O O O Dy O O O Dy O O Dy Ti", "tags": "010010111110011101101110100110101000000001110010011010100001000001101110212112121222212221121112211222222211111112221111121121121212121222221211111111111111111111111", "positions_angstrom": [[6.782, 2.084, 7.35], [7.868, 3.551, 13.909], [2.41, 1.189, 8.148], [6.141, 0.869, 5.111], [0.875, 5.904, 12.359], [6.708, 7.78, 6.379], [4.919, 8.956, 9.938], [9.455, 2.27, 11.043], [10.293, 4.949, 9.684], [5.662, 6.894, 13.185], [0.916, 5.585, 10.703], [4.824, 8.987, 5.232], [7.979, 6.825, 6.797], [5.156, 2.631, 11.845], [4.782, 6.189, 9.553], [9.553, 8.243, 10.42], [10.348, 5.186, 8.032], [2.282, 0.489, 9.59], [8.53, 7.265, 9.723], [9.706, 1.882, 7.753], [1.259, 9.956, 13.654], [9.214, 9.359, 13.194], [8.866, 5.677, 10.051], [5.014, 4.557, 7.547], [4.464, 9.932, 11.174], [10.426, 5.354, 6.417], [1.465, 5.712, 5.965], [0.45, 2.511, 16.106], [2.134, 9.38, 9.202], [2.702, 5.34, 8.243], [10.26, 3.376, 10.152], [10.083, 3.88, 5.86], [1.863, 5.148, 13.369], [9.359, 0.531, 8.587], [7.016, 2.098, 5.737], [4.957, 0.007, 5.839], [5.346, 5.989, 5.289], [6.513, 0.741, 8.207], [1.21, 9.049, 7.871], [5.143, 7.518, 5.899], [9.977, 2.309, 6.206], [7.002, 7.413, 10.232], [7.728, 8.639, 17.776], [0.987, 4.045, 16.101], [9.336, 6.486, 5.922], [7.905, 10.429, 8.226], [3.786, 0.822, 10.317], [2.366, 6.455, 7.116], [0.948, 1.643, 5.871], [5.6, 10.428, 12.147], [6.033, 1.435, 9.604], [7.331, 5.355, 6.986], [1.546, 1.42, 15.552], [8.602, 1.874, 5.397], [4.069, 3.478, 9.649], [1.222, 7.476, 7.661], [6.362, 3.542, 5.337], [3.753, 7.246, 6.762], [2.174, 0.802, 6.551], [5.42, 7.45, 10.316], [5.979, 4.816, 6.267], [10.334, 9.829, 8.146], [5.356, 10.391, 7.436], [4.13, 4.898, 8.864], [1.809, 9.721, 6.523], [9.783, 5.479, 12.743], [4.825, 2.234, 10.361], [3.577, 0.885, 5.731], [9.144, 0.952, 10.13], [1.165, 0.781, 10.628], [8.003, 8.769, 14.108], [8.545, 7.534, 8.117], [6.648, 5.929, 21.817], [7.672, 0.915, 17.41], [1.396, 7.048, 22.114], [1.338, 7.114, 19.957], [3.903, 3.908, 16.274], [8.398, 1.796, 22.115], [6.7, 8.123, 13.466], [6.646, 8.455, 21.625], [4.365, 6.961, 14.184], [3.146, 4.464, 23.214], [3.138, 3.208, 21.631], [4.896, 8.421, 23.577], [1.396, 1.799, 22.115], [9.869, 1.575, 12.478], [4.898, 7.047, 22.109], [3.145, 9.714, 23.212], [1.399, 5.614, 23.644], [-0.117, 9.91, 18.809], [8.4, 7.842, 15.389], [-0.357, 8.454, 21.628], [6.546, 8.082, 19.398], [3.035, 3.146, 19.456], [3.124, 6.843, 18.783], [4.899, 5.613, 23.638], [-0.356, 3.205, 21.633], [2.838, 8.993, 18.416], [2.94, 8.552, 13.718], [4.897, 1.797, 22.114], [8.397, 3.169, 23.586], [1.394, 8.421, 23.583], [4.896, 0.361, 23.64], [1.397, 0.363, 23.642], [3.146, 0.682, 21.822], [6.646, 3.205, 21.63], [8.924, 4.582, 17.018], [10.215, 0.477, 14.135], [8.021, 6.441, 16.87], [-0.346, 8.046, 19.475], [3.607, 10.516, 19.431], [-0.455, 10.034, 16.072], [3.504, 9.943, 15.154], [-0.354, 9.71, 23.212], [6.647, 9.709, 23.211], [8.397, 0.36, 23.642], [6.65, 5.192, 15.975], [6.2, 3.1, 17.983], [4.777, 7.37, 19.961], [6.595, 1.517, 19.059], [8.358, 7.485, 20.092], [6.647, 0.68, 21.824], [0.3, 4.941, 17.833], [5.237, 4.946, 17.38], [8.396, 8.418, 23.58], [-0.215, 1.281, 19.332], [-0.725, 6.744, 18.001], [6.648, 4.463, 23.21], [4.718, 1.825, 20.03], [8.395, 5.612, 23.64], [4.195, 6.643, 17.121], [-0.353, 4.462, 23.217], [1.679, 1.421, 20.012], [4.895, 3.172, 23.582], [3.343, 1.355, 17.984], [-0.353, 0.678, 21.822], [-0.352, 5.927, 21.824], [1.395, 3.172, 23.587], [8.398, 7.046, 22.11], [3.138, 8.457, 21.628], [6.662, 6.329, 18.335], [3.145, 5.931, 21.823], [5.599, 10.071, 19.153], [5.854, 2.014, 14.986], [4.887, 7.31, 11.824], [3.106, 9.423, 11.855], [3.94, 4.85, 19.103], [8.286, 9.904, 16.572], [9.602, 2.171, 15.283], [2.655, 5.633, 15.358], [0.502, 9.286, 11.52], [1.788, 9.542, 16.421], [8.395, 1.649, 19.95], [1.748, 6.169, 17.426], [1.302, 4.012, 19.291], [0.038, 2.241, 17.689], [3.892, 1.71, 15.758], [1.315, 7.49, 12.491], [8.065, 3.072, 11.44], [6.586, 5.618, 12.844], [6.636, 1.688, 13.003], [1.895, 7.749, 15.234], [7.597, 10.229, 14.851], [7.607, 3.088, 16.028], [8.15, 4.64, 12.578]]}, "notes_on_the_results": {"known_limit": "Where our DFT code holds a lanthanide's 4f shell in the core, it uses pslibrary's PAW files with an added f projector. That projector was set by agreement with VASP, so a repeat in VASP isn't wholly independent. "}, "run_times": ["melt and quench of 2 cells with the learned potential PET-MAD, 64 runs (165 atoms): 1,990 to 5,839 s each on 4 vCPUs (AMD EPYC, Intel Xeon).", "r²SCAN relaxation in our DFT code, 128 runs (165 atoms): 114 to 1,464 s each on 16 vCPUs (AMD EPYC, Intel Xeon).", "HSE06 single point in our DFT code, 4 runs (165 atoms): 517 to 882 s each on 16 vCPUs (AMD EPYC)."]}